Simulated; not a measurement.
{"formula": "MgV4O8", "space_group": "Pm", "property": "effective masses", "method": {"name": "r²SCAN+U without spin–orbit coupling or phonons, as the bare bands' conductivity masses, averaged over each edge's carriers at 300 K", "program": "The DFT code and BoltzTraP2 26.3.1"}, "notes": ["A carrier's mass is the harmonic mean over directions.", "The distance to the next band is the least at one k-point, among the states within 0.1 eV of the edge.", "A density-of-states mass is that of one band with both spins which would hold as many carriers.", "The moments are held in their order, which a real crystal may have lost at 300 K. Another order, even of nearly the same energy, can halve or double a heavy mass.", "These masses can depend strongly on the U, and with the same U two codes differed by a quarter in one of our tests. Real carriers in such a crystal may hop as small polarons, which are left out.", "Coordinates of k are in the reciprocal axes of the conventional cell.", "The remaining notes are on the crystal's structure and ground state.", "In our tests on oxides, the gap in r²SCAN with a U missed measured ones by 0.5 eV on average, and was about as often too wide as too narrow.", "r²SCAN+U can choose the wrong magnetic order, or give one to a crystal that really has none."], "caution": "Some of these results are doubtful; see the notes after them.", "values": {"electron_mass_mₑ": 15, "electron_masses_by_direction_mₑ": {"along b": 9.7, "at 13° from the normal to the ab plane": 16, "at 13° from a": 27}, "electron_density_of_states_mass_mₑ": 11, "effective_density_of_conduction_states_at_300_K_per_cm3": 8.6e+20, "conduction_bottom_at": "zone-boundary point k = (0.5, 0, 0.5)", "distance_to_the_next_conduction_band_of_its_spin_eV": 0.0, "distance_to_the_conduction_bottom_of_the_other_spin_eV": 0.94, "hole_mass_mₑ": 2.5, "hole_masses_by_direction_mₑ": {"at 4° from a": 1.7, "along b": 2.0, "at 4° from the normal to the ab plane": 11}, "hole_density_of_states_mass_mₑ": 2.6, "effective_density_of_valence_states_at_300_K_per_cm3": 1e+20, "valence_top_at": "near k = (0, 0.3, 0)", "distance_to_the_next_valence_band_of_its_spin_eV": 0.33, "distance_to_the_valence_top_of_the_other_spin_eV": 2.39}, "structure": {"cell": {"a": 5.079, "b": 3.005, "c": 9.021, "beta": 89.36}, "sites": [["Mg", "1a", 0, 0, 0], ["V", "1a", 0.0001, 0, 0.3075], ["V", "1a", 0.6039, 0, 0.7773], ["V", "1b", 0.1146, 0.5, 0.5756], ["V", "1b", 0.5065, 0.5, 0.08], ["O", "1a", 0.2525, 0, 0.4465], ["O", "1a", 0.3714, 0, 0.9533], ["O", "1a", 0.71, 0, 0.1727], ["O", "1a", 0.9385, 0, 0.6717], ["O", "1b", 0.1506, 0.5, 0.1717], ["O", "1b", 0.4157, 0.5, 0.6862], ["O", "1b", 0.7829, 0.5, 0.9134], ["O", "1b", 0.8606, 0.5, 0.4178]], "relaxed_in": "r²SCAN+U (U = 1 eV on V)", "starting_structure": "a calculated one from the Materials Project"}, "ground_state": {"method": "r²SCAN+U", "program": "dft", "energy_above_hull_meV_per_atom": 81, "magnetic_order": "ferromagnetic"}, "notes_on_the_results": {"notes": ["The gap of these bands, 0.34 eV, is well under HSE06's, 1.38, but HSE06 can overstate the gaps of such compounds, so either may be the nearer.", "The real crystal may be a metal, without these band edges.", "The remaining notes are on the crystal's structure and ground state.", "Another structure of this formula, one from the Materials Project in space group C2/m, lies 14 meV per atom below the crystal."], "on_the_method": {"known_error": "We have no test on magnets or on bands as narrow as its electrons', whose masses depend strongly on the functional and the U, and whose real carriers often hop as small polarons."}}, "run_times": {"this_property": ["r²SCAN+U single point with band energies, 6 runs (13 atoms, 256 k-points, spin-polarised): from 16 s (bands at 1 k-point) to 75 s (bands at 320 k-points) on 16 vCPUs (AMD EPYC), summing to 3.7 min.", "BoltzTraP2, band interpolation and Boltzmann transport (13 atoms, 6 bands, 551 irreducible k-points): 9 s on 4 vCPUs (Intel Xeon).", "Together these used 59 vCPU-minutes."]}}